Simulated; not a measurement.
{"formula": "K2Hg3Sn2S8", "space_group": "Aea2", "property": "relaxed structure and ground state", "method": {"name": "BEEF-vdW", "program": "VASP 6.6.1", "in_general": "The crystal is relaxed with density functional theory in VASP, a plane-wave PAW code, using BEEF-vdW, a nonlocal van der Waals functional that was trained on molecules, solids and surfaces, with spin. DFT starts from a learned potential's guess (PET-MAD or PET-OMat) where that lies near the starting structure, and from the starting structure too where the guess goes far. A few collinear magnetic orders are tried wherever a moment survives, and the relaxation keeps the starting symmetry unless such an order lowers it. All this is at 0 K, for perfectly ordered crystals, without zero-point energy, spin–orbit coupling or a Hubbard U. VASP gives the energies, forces and stresses, and our own optimiser moves the atoms and the cell, with the stress corrected for the finite cutoff."}, "values": {"volume_Å3_per_atom": 30.25, "density_g_per_cm3": 4.3, "formation_energy_eV_per_atom": -0.519, "band_gap_eV": 1.39, "least_direct_gap_eV": 1.79, "magnetic_order": "none"}, "structure": {"cell": {"a": 20.139, "b": 10.216, "c": 8.821}, "sites": [["K", "8b", 0.1197, 0.208, 0], ["Hg", "4a", 0, 0, 0.3598], ["Hg", "8b", 0.2465, 0.4615, 0.1846], ["Sn", "8b", 0.1349, 0.2145, 0.5033], ["S", "8b", 0.031, 0.2258, 0.3548], ["S", "8b", 0.1277, 0.0164, 0.6593], ["S", "8b", 0.1337, 0.4139, 0.6576], ["S", "8b", 0.2307, 0.2128, 0.3467]], "relaxed_in": "BEEF-vdW", "starting_structure": "a measured one from the Crystallography Open Database", "before_relaxation": {"space_group": "Aea2", "cell": {"a": 19.563, "b": 9.853, "c": 8.467}, "sites": [["K", "8b", 0.1163, 0.2066, 0], ["Hg", "4a", 0, 0, 0.3543], ["Hg", "8b", 0.2452, 0.4607, 0.1953], ["Sn", "8b", 0.1332, 0.215, 0.5071], ["S", "8b", 0.0308, 0.2302, 0.3483], ["S", "8b", 0.125, 0.0108, 0.6609], ["S", "8b", 0.1328, 0.4167, 0.665], ["S", "8b", 0.233, 0.2126, 0.3537]]}}, "measured": ["Measured at an unlisted temperature: a = 19.563 Å, b = 9.853 Å and c = 8.467 Å (Liao et al., Journal of the American Chemical Society, 2003; COD 4114010). The relaxed volume is 11.2% larger. In the measured cell, the relaxed fractional coordinates put every atom within 0.09 Å of its measured place."], "notes_on_the_results": {"notes": ["Relaxed K₂Hg₃Sn₂S₈: space group Aea2, 30 atoms in the primitive cell, 30.25 Å³ per atom, 4.30 g/cm³", "Neighbours: K has 8 S at 3.30 to 3.79 Å [KS₈ triangular dodecahedron]. Hg1 has 2 S at 2.39 Å (178° apart) [2 more S at 3.35 Å]. Hg2 has 4 S (2 at 2.47, 1 at 2.93 and 1 at 2.97 Å, the nearest two 169° apart) [HgS₄, with angles of 89 to 169°]. Sn has 4 S (1 at 2.37, 2 at 2.45 and 1 at 2.47 Å) [SnS₄ tetrahedron, angles 104 to 112°]. S1, S2 and S3 have 1 Hg at 2.39 to 2.47 Å, 1 Sn at 2.45 to 2.47 Å (Hg–S–Sn 100 to 102°) and 2 K at 3.32 to 3.69 Å. S4 has 1 Sn at 2.37 Å, 2 Hg at 2.93 and 2.97 Å and 2 K at 3.30 and 3.79 Å. The shortest Hg–Sn distance is 3.71 Å and K–Hg 3.98 Å.", "Formation energy: −0.519 eV per atom, from bcc K (space group Im-3m), fcc Hg (space group Fm-3m, not its usual form; BEEF-vdW hardly binds mercury, so this is a much expanded insulator, and not the metal), grey Sn (space group Fd-3m) and orthorhombic S₈ (space group Fddd).", "Magnetism: no moments survive from a start with parallel spins.", "Band gap (BEEF-vdW): 1.39 eV, indirect, from the zone-boundary point k = (0, 1, 0) to Γ. The least direct gap is 1.79 eV, at Γ. Here k is in the reciprocal axes of the conventional cell."]}, "run_times": {"this_calculation": ["VASP, BEEF-vdW single point (30 atoms, 9 k-points, spin-polarised, light settings): 3.4 min on 32 vCPUs (Intel Xeon).", "The learned potential PET-OMat, finite-difference Hessian to precondition DFT's relaxation, 3 runs (30 atoms): 12 s each on 4 vCPUs (AMD EPYC), summing to 36 s.", "VASP, BEEF-vdW relaxation, 3 runs (30 atoms): from 12 min (9 k-points, 4 steps) to 25 min (30 k-points, 3 steps) on 32 vCPUs (AMD EPYC), summing to 50 min.", "VASP, BEEF-vdW single point with band energies (30 atoms, 16 k-points, bands at 29 k-points): 19 min on 32 vCPUs (AMD EPYC).", "Together these used 38 vCPU-hours."]}}